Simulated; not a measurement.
{"formula": "Ca2Ag17", "space_group": "R-3m", "property": "electric field gradients and quadrupole couplings", "method": {"name": "r²SCAN", "program": "dft", "known_error": "In our tests on 74 crystals, 83 quadrupole couplings of various elements lay typically 10% from the measured ones, and within 25% four times in five, though small ones can be far off."}, "notes": ["The gradients are for atoms at rest. Vzz is the tensor's principal value of largest size. A coupling is the size of eQVzz/h, for the isotope's tabulated quadrupole moment Q (Stone, IAEA, INDC(NDS)-0833, 2021). A site's number counts its element's sites in the structure's order."], "caution": "Some of these results are doubtful; see the notes after them.", "structure": {"cell": {"a": 9.553, "c": 14.081}, "sites": [["Ca", "6c", 0, 0, 0.3403], ["Ag", "6c", 0, 0, 0.099], ["Ag", "9d", 0.5, 0, 0.5], ["Ag", "18f", 0.3021, 0, 0], ["Ag", "18h", 0.1656, 0.8344, 0.4858]], "relaxed_in": "r²SCAN", "starting_structure": "a calculated one from the Alexandria database"}, "values": {"sites": {"Ca": {"Vzz_1e21_V_per_m2": 0.82, "asymmetry": 0.0, "Vzz_axis": "along c (towards a neighbouring Ag)", "isotope": "43Ca", "quadrupole_coupling_size_MHz": 0.806, "highest_NQR_line_MHz": 0.173}, "Ag1": {"Vzz_1e21_V_per_m2": 3.28, "asymmetry": 0.0}, "Ag2": {"Vzz_1e21_V_per_m2": 4.75, "asymmetry": 0.96}, "Ag3": {"Vzz_1e21_V_per_m2": -6.11, "asymmetry": 0.18}, "Ag4": {"Vzz_1e21_V_per_m2": -7.31, "asymmetry": 0.52}}}, "ground_state": {"method": "r²SCAN", "program": "dft", "energy_above_hull_meV_per_atom": 18, "magnetic_order": "none"}, "notes_on_the_results": {"notes": ["At Ag1, Ag2, Ag3 and Ag4, a coarser mesh of k-points may change the gradient by up to a quarter, or by 0.04 × 10²¹ V/m² where it is small.", "Where the asymmetry is near 1, Vzz's sign and axis say little."]}, "run_times": {"this_property": ["r²SCAN single point with electric field gradients, 2 runs (19 atoms): 22 s (7×7×7 k-mesh) and 45 s (9×9×9 k-mesh) on 16 vCPUs (Intel Xeon)."]}}